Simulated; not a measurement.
{"formula": "ZnAl2Se2S2", "space_group": "C2", "property": "Raman spectrum", "method": {"name": "harmonic modes at Γ, from force constants, Born charges and Raman tensors by perturbation theory in r²SCAN, with Placzek's formula for a powder's areas at 532 nm and 300 K, off resonance", "program": "The DFT code, with our own scripts for the modes, their symmetries and their areas", "known_error": "In our tests on 40 insulators, half of 110 measured Raman lines were met within 1.4%, and nine in ten within 7%; the line of largest area was the one that is measured strongest in 8 of 10 crystals (whose spectra we took from memory), and no efficiency was set against a measured one."}, "notes": ["Strongest means of largest area. Widths aren't calculated, and a narrow line may stand taller.", "Only a few kinds of bond are examined in naming a mode's motion, so it may also stretch others.", "Stability away from Γ wasn't calculated.", "The remaining notes are on the crystal's structure and ground state.", "The gap in r²SCAN is typically 20 to 30% too narrow, by our tests."], "caution": "The crystal's structure or ground state is in some doubt; see the notes after the results.", "structure": {"cell": {"a": 7.628, "b": 10.602, "c": 5.439, "beta": 134.18}, "sites": [["Zn", "2a", 0, 0, 0], ["Al", "2a", 0, 0.4998, 0], ["Al", "2b", 0, 0.7402, 0.5], ["Se", "4c", 0.2345, 0.3641, 0.4903], ["S", "4c", 0.2372, 0.624, 0.9884]], "relaxed_in": "r²SCAN", "starting_structure": "a calculated one from the Materials Project"}, "values": {"lines_allowed_by_symmetry": 18, "strongest_line_cm-1": 146, "strongest_line_percent_of_area": 37, "strongest_line_efficiency_1e-9_per_cm_per_sr": 440, "total_efficiency_1e-9_per_cm_per_sr": 1200, "lines": [{"frequency_cm-1": 91, "symmetry": "B", "area_percent_of_strongest": 18, "kinetic_energy_and_motion": "Se 49%, Zn 36%"}, {"frequency_cm-1": 110, "symmetry": "B", "area_percent_of_strongest": 7, "kinetic_energy_and_motion": "Zn 37%, S 28%, Se 26%"}, {"frequency_cm-1": 113, "symmetry": "A", "area_percent_of_strongest": 4, "kinetic_energy_and_motion": "Zn 48%, Se 31%, Al 15%"}, {"frequency_cm-1": 144, "symmetry": "B", "area_percent_of_strongest": 21, "kinetic_energy_and_motion": "Se 44%, S 28%, Al 21%"}, {"frequency_cm-1": 146, "symmetry": "A", "area_percent_of_strongest": 100, "kinetic_energy_and_motion": "Se 89%"}, {"frequency_cm-1": 171, "symmetry": "B", "area_percent_of_strongest": 4, "kinetic_energy_and_motion": "S 40%, Al 32%, Zn 20%"}, {"frequency_cm-1": 203, "symmetry": "A", "area_percent_of_strongest": 28, "kinetic_energy_and_motion": "Se 54%, S 30%"}, {"frequency_cm-1": 205, "symmetry": "B", "area_percent_of_strongest": 6, "kinetic_energy_and_motion": "Se 43%, Zn 40%"}, {"frequency_cm-1": 216, "symmetry": "A", "area_percent_of_strongest": 61, "kinetic_energy_and_motion": "S 58%, Se 27%"}, {"frequency_cm-1": 261, "symmetry": "B", "area_percent_of_strongest": 2, "kinetic_energy_and_motion": "S 68%, Zn 23%; stretches Zn–S"}, {"frequency_cm-1": 273, "symmetry": "A", "area_percent_of_strongest": 5, "kinetic_energy_and_motion": "Se 48%, S 29%, Al 23%"}, {"frequency_cm-1": 303, "symmetry": "A", "area_percent_of_strongest": 7, "kinetic_energy_and_motion": "S 81%; stretches Zn–S"}, {"frequency_cm-1": 346, "symmetry": "B", "area_percent_of_strongest": "<1", "kinetic_energy_and_motion": "Al 80%, Se 19%"}, {"frequency_cm-1": 379, "symmetry": "B", "area_percent_of_strongest": "<1", "kinetic_energy_and_motion": "Al 84%"}, {"frequency_cm-1": 390, "symmetry": "A", "area_percent_of_strongest": "<1", "kinetic_energy_and_motion": "Al 56%, S 41%; stretches Al–S"}, {"frequency_cm-1": 416, "symmetry": "A", "area_percent_of_strongest": "<1", "kinetic_energy_and_motion": "Al 63%, S 34%; stretches Al–S"}, {"frequency_cm-1": 417, "symmetry": "B", "area_percent_of_strongest": "<1", "kinetic_energy_and_motion": "Al 61%, S 39%; stretches Al–S"}, {"frequency_cm-1": 433, "symmetry": "B", "area_percent_of_strongest": "<1", "kinetic_energy_and_motion": "Al 62%, S 38%; stretches Al–S"}], "optical_modes_by_where_symmetry_allows_them": {"Raman and infrared": "8A + 10B"}, "mean_electronic_permittivity": 5.18}, "ground_state": {"method": "r²SCAN", "program": "dft", "energy_above_hull_meV_per_atom": 9, "magnetic_order": "none"}, "notes_on_the_results": {"notes": ["In the vibration at 146 cm⁻¹, with the largest move of an atom taken as 0.1 Å, the first-order changes of length include 0.00 to +0.02 Å for Al–S (2.27 Å long), +0.02 Å for Al–Se (2.38 to 2.39 Å long) and +0.04 Å for Zn–Se (2.46 Å long).", "Polar modes are given at their transverse frequencies, with only the Raman area that is scattered within about 15 cm⁻¹ of those. Their longitudinal and oblique waves scatter at other frequencies, up to 469 cm⁻¹, and are left out of the lines, the total and the shares.", "The remaining notes are on the crystal's structure and ground state.", "Learned potentials relaxed some other structures of this formula and put them higher, and DFT didn't calculate them, so one may still be lower."]}, "run_times": {"this_property": ["r²SCAN DFPT Γ-point phonons, permittivity and Born charges with their ground state (7 atoms, 75 k-points, further k-points of its own for the field's response): 1.7 min on 4 vCPUs (Intel Xeon 6975P-C).", "r²SCAN DFPT Raman tensors and χ⁽²⁾ with their ground state (7 atoms, 3×3×3 k-mesh, 200-point k-mesh for the density and further k-points of its own for the field's response): 1.8 min on 16 vCPUs (AMD EPYC).", "Together these used 36 vCPU-minutes."]}}